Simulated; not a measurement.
{"formula": "RbNaY2Cl8", "space_group": "P2/m", "property": "relaxed structure and formation energy", "method": {"name": "r²SCAN+rVV10", "program": "dft"}, "notes": ["The hull is built from a list of measured and predicted phases of these elements, in the same method. Most of those were relaxed by a learned potential and then loosely by DFT, which in a few left the potential's cell as it was.", "In our tests the cohesive energies of 22 transition metals missed by 0.4 eV per atom on average, and a compound carries its elements' errors in proportion.", "A label such as Cl1 counts that element's sites, in the structure's order.", "The formation energy is relative to bcc Rb, bcc Na, hcp Y (ferromagnetic in r²SCAN+rVV10, unlike the real metal; the moments lower that metal by about 40 meV per Y atom) and Cl₂ molecules.", "Our list of phases has no other structure of this formula, so none was compared.", "The gap of a halide in r²SCAN+rVV10 is typically 25 to 35% too narrow, by our tests."], "structure": {"cell": {"a": 6.4, "b": 8.241, "c": 6.761, "beta": 92.87}, "sites": [["Rb", "1a", 0, 0, 0], ["Na", "1b", 0, 0.5, 0], ["Y", "2l", 0.5, 0.257, 0.5], ["Cl", "2m", 0.2741, 0, 0.6179], ["Cl", "2n", 0.2671, 0.5, 0.6412], ["Cl", "4o", 0.2743, 0.2778, 0.175]], "relaxed_in": "r²SCAN+rVV10", "before_relaxation": {"source": "a calculated one from the Alexandria database", "space_group": "P2/m", "cell": {"a": 6.827, "b": 8.356, "c": 6.976, "beta": 94.4}, "sites": [["Rb", "1a", 0, 0, 0], ["Na", "1b", 0, 0.5, 0], ["Y", "2l", 0.5, 0.2562, 0.5], ["Cl", "2m", 0.3146, 0, 0.6496], ["Cl", "2n", 0.3071, 0.5, 0.662], ["Cl", "4o", 0.2409, 0.2763, 0.2087]]}}, "values": {"formation_energy_eV_per_atom": -2.504, "energy_above_hull_meV_per_atom": 80, "cohesive_energy_eV_per_atom": 4.27, "band_gap_eV": 4.61, "gap_is_direct": false, "least_direct_gap_eV": 4.64, "density_g_per_cm3": 2.66, "volume_Å3_per_atom": 29.68, "magnetic_order": "none", "dimensions_of_bonding": 3, "is_polar": false, "nearest_neighbours_Å": {"Y–Cl": 2.57, "Na–Cl": 2.76, "Rb–Cl": 3.08}, "neighbours": {"Rb": "6 Cl (4 at 3.08 and 2 at 3.19 Å) [RbCl₆ octahedron, angles 84 to 96°]", "Na": "6 Cl (4 at 2.76 and 2 at 3.04 Å) [NaCl₆ octahedron, angles 83 to 97°]", "Y": "6 Cl (2 at 2.57, 2 at 2.70 and 2 at 2.71 Å) [YCl₆ octahedron, angles 77 to 99°]", "Cl1": "2 Y at 2.71 Å (103° apart) and 1 Rb at 3.19 Å", "Cl2": "2 Y at 2.70 Å (96° apart) and 1 Na at 3.04 Å", "Cl3": "1 Y at 2.57 Å, 1 Na at 2.76 Å and 1 Rb at 3.08 Å"}, "lowest_mixture_of_other_formulas": [{"formula": "RbY2Cl7", "space_group": "Pnma", "share_of_atoms": 0.833, "formation_energy_eV_per_atom": -2.672, "structure_is_from": "the Materials Project"}, {"formula": "NaCl", "space_group": "Fm-3m", "share_of_atoms": 0.167, "formation_energy_eV_per_atom": -2.147, "structure_is_from": "the Materials Project"}], "energy_above_that_mixture_meV_per_atom": 80}, "notes_on_the_results": {"notes": ["DFT reaches this structure both by itself and after a learned potential has taken the relaxation's first steps. No distortion of lower symmetry was looked for, except any that an order of spins or orbitals brings, so the crystal may be unstable against one.", "Through its 6 Cl, Na shares corners with 8 Y. Through its 6 Cl, Y shares edges with 2 Y, and corners with 4 Na. That count leaves out Rb.", "No moments survive from a start with parallel spins.", "The band gap is indirect, from the zone-boundary point k = (0.5, 0, −0.5) to Γ. The least direct gap lies at Γ. Here k is in the reciprocal axes of the conventional cell."], "on_the_method": {"known_error": "On compounds with a large volume per atom in our tests, it missed measured formation enthalpies by 0.06 eV per atom and volumes by 1.7% on average. Its competing phases and elements may have used any of our builds. Put on one zero, their energies agreed within 0.13 meV per atom in nine of ten, but about one magnetic run in fifty ended in another state."}}, "run_times": {"relaxation_and_ground_state": ["The learned potential PET-MAD, first guess at the structure, which DFT may not use (12 atoms): 20 s on 4 vCPUs (AMD EPYC).", "r²SCAN+rVV10 single point, 2 runs (12 atoms, 36 k-points, spin-polarised): 34 to 35 s each on 4 vCPUs (Intel Xeon).", "r²SCAN+rVV10 single point (12 atoms, 108 k-points): 5 s on 16 vCPUs (Intel Xeon).", "r²SCAN+rVV10 relaxation, 2 runs (12 atoms, 36 k-points): 9 s (2 steps) and 15 s (7 steps) on 16 vCPUs (Intel Xeon).", "r²SCAN+rVV10 relaxation, 2 runs (12 atoms, 16 k-points): 10 s (2 steps) and 29 s (5 steps) on 4 vCPUs (Intel Xeon).", "r²SCAN+rVV10 single point with band energies (12 atoms, 36 k-points, bands at 74 k-points): 11 s on 16 vCPUs (Intel Xeon).", "r²SCAN+rVV10 single point with band energies, 2 runs (12 atoms, 36 k-points): 12 s (bands at 11 k-points) and 23 s (bands at 21 k-points) on 4 vCPUs (Intel Xeon).", "Together these used 22 vCPU-minutes."]}}